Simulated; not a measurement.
{"film": "amorphous In–Zn oxide (In:Zn = 1:5)", "defect": "an oxygen vacancy", "series": "Oxygen vacancies in amorphous In–Zn oxide (In:Zn = 1:5), from site to site", "method": "Plane-wave PAW DFT in our DFT code, at the one k-point (¼, ¼, ¼) and at the film's own fixed lattice. r²SCAN found the structures, with the middle of a smooth cutoff at 330 eV in the searches and then at 540 eV. HSE06, DD-PBE0 and HISS are single points at those structures, at 510 eV. DD-PBE0 has 1/ε∞ = 0.253 of exact exchange, by the film's calculated ε∞, and HISS is a double range-separated hybrid. An even number of electrons was relaxed without spin, and then tested for a lower magnetic state in r²SCAN, but in the hybrids only at saddles with a narrow gap. \"HSE06, relaxed\" is no single point, but has each structure converged again in HSE06. At each charge DFT relaxed starting structures about the site, and for a full shell that stayed there a learned potential proposed more. The lowest form at the site was taken, which needn't be the lowest in the cell. Where hops were searched, it then settled, step by step, into any lower minimum that it reaches with its electrons kept, either over less than 0.2 eV or, if that minimum is no hop away, by a way no higher than its lowest hop. Values are for the settled form unless they say otherwise. A vacancy lies at that O site of the perfect film which is left over when all O are matched to those by the least movement, so it can move while trapped electrons stay on some of the same metals. An ionised one often settles at another site, and its main level then includes that move. Annealing, which wasn't done, would let an ionised one find lower sites and the glass close up further about it, and so raise its levels. A formation energy has the Fermi level at the conduction edge, counts O from ½O₂ and H from ½H₂ at rest, and has Kumagai and Oba's correction for a charge's images. A level (q/q′) is the Fermi level at which those charges tie. Levels are counted from the same method's conduction edge in the perfect cell, with its atoms at rest, so a negative one is in the gap and a positive one in the band. That edge is at Γ, from a 2×2×2 mesh. Electrons that spread over more than a quarter of the atoms are the band's, and give no value. Atoms' shares and charges, lengths and harmonic wavenumbers are r²SCAN's. A free energy adds the ideal gas and three modes for each atom that comes or goes, and no other change in the film's vibrations or edges. To see whether the glass itself had relaxed, each full shell's form was undone, with any missing O put back in the best of up to 25 holes. A form one hop away wasn't, and may include such a gain. It's the end of one of the lowest few hops, and others may end lower. In, Ga and Zn count as bonded to O within 2.65, 2.35 and 2.5 Å, and to H within 2.45, 2.2 and 2.25. A bond to O is broken or made if it passes that by 0.15 Å on both sides. Coordinates are in Å from the O, the vacant site, the H or the middle of two H.", "film's_making": "The film is modelled by 6 cubic, periodic and stoichiometric cells of 150 atoms, with no surface and no hydrogen of their own. A learned potential cooled each from a melt, at 30 K/ps from 1,900 to 700 K, at no pressure. Most compositions were cooled more slowly, but those like this one then tend to crystallise. 2 more of this film's cells were dropped for beginning to crystallise. r²SCAN relaxed the cells to zero pressure, though a cube keeps a shear stress of about 1 GPa, and aged them: it put a vacancy (neutral, and +2) or a proton at each O, or a hydride beside each metal atom, relaxed, undid that and relaxed again, and kept any form that was over 0.04 eV lower with no O–O or metal–metal bond. A wider search can still find lower ones. A sputtered or ALD film isn't made so, and its structure may differ.", "known_errors": "At 34 sites r²SCAN's search was repeated with twice the effort and another seed. Of their 60 forms, 49 kept their energy within 0.05 eV. Seven came out lower, by up to 0.4 eV (about 30% of r²SCAN's gap), and four higher, by up to 0.75. Forms in five compositions were relaxed again in cells eight times as large, in r²SCAN at the lower cutoff and with no new search. Some bare vacancies then gave their electrons to the band, and fell by 0.4 to 1.5 eV (30% of r²SCAN's gap or more), so the small cell can hold forms that a film wouldn't. They were all three neutral ones whose filled level lay within 0.3 eV of the conduction edge, three of 13 from there to 0.7, and seven of nine at +1 within 0.6, but none of 13 deeper forms. With electrons kept at the defect, 39 levels moved by 0.05 eV (root mean square; 4% of that gap), and 81 formation energies by 0.06, but 20 others, in which more than five atoms move over 0.5 Å, by 0.18 (15%). At the same structures, 16 r²SCAN levels differed in VASP by 0.04 eV, and 40 formation energies by 0.07 (root mean squares; 3 and 5% of the gap). From each method's conduction edge, 29 levels lay on average 0.57 eV higher in r²SCAN than in the RPA with G₀W₀'s edge, and 0.40 higher in HSE06 (19 and 14% of G₀W₀'s gap). DD-PBE0's and HISS's differed from the RPA's by 2 and 5% of it (root mean squares), though their gaps are 17% wider. Where the ionised vacancy barely stays at its site, how far it settles depends on the search. ", "lab_check": "We found no measured thermodynamic level or formation energy of this defect in an amorphous film, so those and their trends with composition are unchecked. In crystalline ZnO, each method makes the vacancy deep, with no stable +1 charge, as is observed. Its filled level's depth there was 32% (1.0 eV) less than its absorption peak's energy in HSE06, which misses our bar of 0.8 eV, and 9 to 11% less in DD-PBE0 and HISS. With no bar set, 53 neutral vacancies' filled levels in amorphous InGaZnO₄ were compared with the mean optical depths of states in two sorts of transistor, which were put down to vacancies only by comparison with DFT. On average HSE06's were 17 and 31% too shallow, DD-PBE0's 36 and 13% too deep, and HISS's within 15%. HSE06's gap of amorphous InGaZnO₄ is 21% under measured ones, and DD-PBE0's and HISS's are 8 to 9% over.", "cell": {"atoms": "In12 Zn60 O78", "side_Å": 12.31, "film's_density_g/cm³": 5.92}, "site": "cell 1, site 148 (Zn4), an O that was chosen at random, apart from its cell's others, but its defect then led to a lower form of the cell, in which it needn't be a typical one", "that_O_in_the_perfect_film": {"its_metals_(and_how_many_O_each_has)": "Zn at 1.95 Å (4 O), Zn at 1.97 Å (4 O), Zn at 2.01 Å (5 O), Zn at 2.05 Å (4 O)", "Bader_charge_e": -1.27, "electron's_potential_energy_over_the_mean_at_O_eV": 0.1, "atoms_within_3.5_Å_xyz": "O 0.00 0.00 0.00; Zn 1.45 -1.02 -0.80; Zn 1.02 0.96 1.39; Zn -1.09 0.95 -1.40; Zn -1.71 -0.83 0.79; O -0.62 1.76 2.18; O -2.82 0.54 -0.13; O 0.69 2.03 -1.93; O -1.36 -2.58 0.06; Zn -0.90 -2.21 -1.79; Zn -2.13 2.01 0.97; O -1.57 -0.61 -2.59; O 1.76 -0.34 2.66; O 1.89 -2.59 0.31; O 0.99 -2.38 -2.19; O 2.63 2.01 0.77; O 2.98 -0.13 -1.70"}, "cell's_gap_eV": {"r²SCAN": 0.9, "HSE06": 2.01, "DD-PBE0": 2.73, "HISS": 2.89, "HSE06, relaxed": 2.04}, "calculated_static_permittivity_in_the_correction": 12.1, "charges": [{"charge": "+2", "starting_structures": "29, of which 5 went to another place or bonding", "film's_change": {"furthest_move": "O by 1.48 Å", "move_over_0.5_Å": "3 O and 4 Zn", "bonds_broken": "1 In–O and 2 Zn–O", "bonds_made": "5 Zn–O"}, "atoms_within_3.5_Å_xyz": "Zn 1.07 0.72 1.16; O 0.57 1.40 -0.98; O 1.33 -1.26 0.53; Zn -1.30 0.85 -1.35; O -0.55 1.57 2.03; O -2.81 0.32 -0.09; Zn 2.32 -1.39 -1.05; Zn -2.44 -1.36 0.84; O -1.22 -2.67 0.08; Zn -0.81 -2.26 -1.75; Zn -2.18 1.85 1.02; O -1.58 -0.69 -2.55; Zn 0.43 -2.90 1.08; Zn 1.64 0.92 -2.60; O 1.74 -0.17 2.87; O 1.04 -2.39 -2.18; O 2.70 2.04 0.85", "formation_energy_eV": {"r²SCAN": 2.06, "HSE06": 2.25, "DD-PBE0": 2.9, "HISS": 3.26, "HSE06, relaxed": 2.29}, "of_which_the_images'_correction_in_r²SCAN_eV": 0.38}, {"charge": "+1", "starting_structures": "3, of which 3 gave electrons to the conduction band", "no_form": "r²SCAN found none here, and the hybrids weren't tried."}, {"charge": "0", "starting_structures": "42, of which 18 gave electrons to the conduction band", "trapped_electrons": {"of_the_highest_filled_level": "Zn with 3 O has 15% (and gains 0.42 e), Zn with 3 O has 15% (and gains 0.39 e), Zn with 4 O has 4% (and gains 0.12 e)", "closest_of_those_metals": "Zn–Zn at 2.56 Å, against 2.98 in the perfect film"}, "film's_change": {"furthest_move": "Zn by 0.79 Å", "move_over_0.5_Å": "1 Zn", "bonds_made": "1 Zn–O"}, "atoms_within_3.5_Å_xyz": "Zn 1.02 0.76 1.19; Zn 1.48 -0.89 -0.71; Zn -1.18 0.94 -1.40; O -0.55 1.63 2.06; O 0.59 1.93 -1.80; Zn -2.39 -1.24 0.83; O -2.81 0.42 -0.13; O -1.25 -2.55 0.02; Zn -0.82 -2.18 -1.81; Zn -2.13 1.92 0.96; O -1.58 -0.60 -2.58; O 1.75 -0.33 2.66; O 1.90 -2.57 0.30; O 1.07 -2.20 -2.17; O 2.67 2.05 0.80; Zn 1.87 0.86 -2.83", "trapped_electrons'_Kohn–Sham_level_eV": {"r²SCAN": 0.1, "HSE06": -0.26, "DD-PBE0": -0.88, "HISS": -0.5, "HSE06, relaxed": -0.69}, "formation_energy_eV": {"r²SCAN": 3.67, "HSE06": 3.58, "DD-PBE0": 3.63, "HISS": 4.21, "HSE06, relaxed": 3.54}}], "level_(+2/0)_from_the_conduction_edge_eV": {"r²SCAN": 0.81, "HSE06": 0.67, "DD-PBE0": 0.37, "HISS": 0.47, "HSE06, relaxed": 0.62}, "stable_charge_at_the_conduction_edge,_before_any_hop": {"r²SCAN": "+2", "HSE06": "+2", "DD-PBE0": "+2", "HISS": "+2", "HSE06, relaxed": "+2"}, "those_methods_agree_on_it": true, "notes": ["Adding this defect and undoing it lowered the cell by 0.48 eV in r²SCAN, so the search began again from the lower cell, in which the chosen O may have moved, and all values are counted from that.", "At charge 0, in r²SCAN and HSE06, the highest filled level lies over the conduction edge or within 0.3 eV of it, so in a larger cell the band may take its electrons.", "At charge 0, r²SCAN's search found a way under 0.2 eV high on which it gives electrons to the conduction band."], "note_on_the_runs": "A run of rough relaxations has up to four, with the time of all and the steps of the longest.", "run_times": ["rough r²SCAN relaxations of a search, in our DFT code, 106 runs (149 to 150 atoms): 51 to 2,182 s each on 4 vCPUs (AMD EPYC, Intel Xeon).", "relaxations with a learned potential, and not DFT, 6 runs (149 atoms): 3 to 7 s each on one shared H100.", "r²SCAN relaxation and single point, in our DFT code, 4 runs (149 to 150 atoms): 149 to 524 s each on 8 vCPUs (Intel Xeon).", "single points in HSE06, DD-PBE0, HISS, with the search for lower states, in our DFT code, 3 runs (149 to 150 atoms): 40 to 46 s each on one H100.", "HSE06 relaxation and single point, in our DFT code, 3 runs (149 to 150 atoms): 21 to 33 s each on one H100.", "the molecule O₂ in each method, in our DFT code (2 atoms): 44 s on one H200.", "r²SCAN force constants by finite differences, in our DFT code (150 atoms): 330 s on 8 vCPUs (Intel Xeon).", "rough r²SCAN relaxations of a search, in our DFT code (150 atoms): 7 s on one H200.", "single points in r²SCAN, HSE06, DD-PBE0, HISS, with the search for lower states, in our DFT code (150 atoms): 99 s on one H100.", "single points in HSE06, with the search for lower states, in our DFT code (150 atoms): 3,037 s on 16 vCPUs (Intel Xeon).", "r²SCAN relaxation and single point, in our DFT code (150 atoms): 10 s on one H200."]}